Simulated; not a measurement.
{"series": "Responses to fields and strains: GaN with n Zn on cation sites and n Zr on cation sites, in a cell of 48 formula units, stress-free", "what_changes": "the number n", "about": "These values are gathered from the members' own records, and the series may have further members that aren't given here. A pair of members is compared in the methods that have both. The methods disagree on it if two put it in opposite orders, each by more than any stated margin, and it's otherwise too close to tell if one is within that margin. Signs are counted likewise. A percentage is null where the mean size is within the margin. Agreement between methods doesn't show that they're right.", "quantities": [{"quantity": "the wurtzite phase's static permittivity along c", "methods_and_checks": ["DFT, for one domain at 0 K, from structures that the learned potential PET-MAD proposed. Each functional has its own relaxations. Against measurements, the static permittivity of stress-free cells in r²SCAN+rVV10 had errors of +0 to +1% (2 values) in GaN."], "members": [{"member": "n = 0 (Ga48N48)", "r²SCAN+rVV10": 10.54, "r²SCAN": 10.63, "PBEsol": 11.19, "LDA": 10.7, "HSE06": 10.28}, {"member": "n = 2 (Ga44Zn2Zr2N48)", "r²SCAN+rVV10": 11.23, "r²SCAN": 11.33, "PBEsol": 11.92, "LDA": 11.44, "HSE06": 10.97}, {"member": "n = 4 (Ga40Zn4Zr4N48)", "r²SCAN+rVV10": 12.95, "r²SCAN": 13.07, "PBEsol": 13.79, "LDA": 13.29, "HSE06": 12.85}, {"member": "n = 6 (Ga36Zn6Zr6N48)", "r²SCAN+rVV10": 14.43, "r²SCAN": 14.5, "PBEsol": 15.54, "LDA": 15.18, "HSE06": 14.32}, {"member": "n = 8 (Ga32Zn8Zr8N48)", "r²SCAN+rVV10": 14.94, "r²SCAN": 14.95, "PBEsol": 16.06, "LDA": 15.77, "HSE06": 14.62}, {"member": "n = 12 (Ga24Zn12Zr12N48)", "r²SCAN+rVV10": 19.99, "r²SCAN": 20.12, "PBEsol": 24.59, "LDA": 22.99, "HSE06": 20.65}], "agreement": {"margin": 0.05, "all methods": {"on_each_member's_sign": {"agree": 6, "disagree": 0}, "on_each_pair's_order": {"agree": 15, "disagree": 0}}, "r²SCAN against r²SCAN+rVV10": {"on_each_member's_sign": {"agree": 6, "disagree": 0}, "on_each_pair's_order": {"agree": 15, "disagree": 0}, "mean_difference": 0.0867, "mean_absolute_difference_as_percent_of_the_mean_size": 0.6, "mean_absolute_difference_in_changes_between_members_as_percent_of_their_mean_size": 1.3}, "PBEsol against r²SCAN+rVV10": {"on_each_member's_sign": {"agree": 6, "disagree": 0}, "on_each_pair's_order": {"agree": 15, "disagree": 0}, "mean_difference": 1.5, "mean_absolute_difference_as_percent_of_the_mean_size": 10.7, "mean_absolute_difference_in_changes_between_members_as_percent_of_their_mean_size": 35.6}, "LDA against r²SCAN+rVV10": {"on_each_member's_sign": {"agree": 6, "disagree": 0}, "on_each_pair's_order": {"agree": 15, "disagree": 0}, "mean_difference": 0.882, "mean_absolute_difference_as_percent_of_the_mean_size": 6.3, "mean_absolute_difference_in_changes_between_members_as_percent_of_their_mean_size": 27.5}, "HSE06 against r²SCAN+rVV10": {"on_each_member's_sign": {"agree": 6, "disagree": 0}, "on_each_pair's_order": {"agree": 15, "disagree": 0}, "mean_difference": -0.065, "mean_absolute_difference_as_percent_of_the_mean_size": 2.0, "mean_absolute_difference_in_changes_between_members_as_percent_of_their_mean_size": 9.2}}}, {"quantity": "the wurtzite phase's e33, in C/m²", "methods_and_checks": ["DFT, for one domain at 0 K, from structures that the learned potential PET-MAD proposed. Each functional has its own relaxations. This quantity wasn't checked against measurements in GaN."], "members": [{"member": "n = 0 (Ga48N48)", "r²SCAN+rVV10": 0.79, "r²SCAN": 0.73, "PBEsol": 0.75, "LDA": 0.81, "HSE06": 0.77}, {"member": "n = 2 (Ga44Zn2Zr2N48)", "r²SCAN+rVV10": 0.92, "r²SCAN": 0.85, "PBEsol": 0.87, "LDA": 0.94, "HSE06": 0.89}, {"member": "n = 4 (Ga40Zn4Zr4N48)", "r²SCAN+rVV10": 1.2, "r²SCAN": 1.12, "PBEsol": 1.19, "LDA": 1.27, "HSE06": 1.18}, {"member": "n = 6 (Ga36Zn6Zr6N48)", "r²SCAN+rVV10": 1.69, "r²SCAN": 1.56, "PBEsol": 1.7, "LDA": 1.89, "HSE06": 1.58}, {"member": "n = 8 (Ga32Zn8Zr8N48)", "r²SCAN+rVV10": 1.78, "r²SCAN": 1.66, "PBEsol": 1.82, "LDA": 1.95, "HSE06": 1.69}, {"member": "n = 12 (Ga24Zn12Zr12N48)", "r²SCAN+rVV10": 2.74, "r²SCAN": 2.63, "PBEsol": 2.89, "LDA": 3.04, "HSE06": 2.63}], "agreement": {"margin": 0.015, "all methods": {"on_each_member's_sign": {"agree": 6, "disagree": 0}, "on_each_pair's_order": {"agree": 15, "disagree": 0}}, "r²SCAN against r²SCAN+rVV10": {"on_each_member's_sign": {"agree": 6, "disagree": 0}, "on_each_pair's_order": {"agree": 15, "disagree": 0}, "mean_difference": -0.095, "mean_absolute_difference_as_percent_of_the_mean_size": 6.3, "mean_absolute_difference_in_changes_between_members_as_percent_of_their_mean_size": 4.1}, "PBEsol against r²SCAN+rVV10": {"on_each_member's_sign": {"agree": 6, "disagree": 0}, "on_each_pair's_order": {"agree": 15, "disagree": 0}, "mean_difference": 0.0167, "mean_absolute_difference_as_percent_of_the_mean_size": 3.3, "mean_absolute_difference_in_changes_between_members_as_percent_of_their_mean_size": 9.8}, "LDA against r²SCAN+rVV10": {"on_each_member's_sign": {"agree": 6, "disagree": 0}, "on_each_pair's_order": {"agree": 15, "disagree": 0}, "mean_difference": 0.13, "mean_absolute_difference_as_percent_of_the_mean_size": 8.6, "mean_absolute_difference_in_changes_between_members_as_percent_of_their_mean_size": 15.9}, "HSE06 against r²SCAN+rVV10": {"on_each_member's_sign": {"agree": 6, "disagree": 0}, "on_each_pair's_order": {"agree": 15, "disagree": 0}, "mean_difference": -0.0633, "mean_absolute_difference_as_percent_of_the_mean_size": 4.2, "mean_absolute_difference_in_changes_between_members_as_percent_of_their_mean_size": 6.1}}}, {"quantity": "the wurtzite phase's d33 with its plane clamped, in pm/V", "methods_and_checks": ["DFT, for one domain at 0 K, from structures that the learned potential PET-MAD proposed. Each functional has its own relaxations. This quantity wasn't checked against measurements in GaN."], "members": [{"member": "n = 0 (Ga48N48)", "r²SCAN+rVV10": 1.96, "r²SCAN": 1.82, "PBEsol": 1.96, "LDA": 1.98, "HSE06": 1.92}, {"member": "n = 2 (Ga44Zn2Zr2N48)", "r²SCAN+rVV10": 2.47, "r²SCAN": 2.31, "PBEsol": 2.49, "LDA": 2.52, "HSE06": 2.43}, {"member": "n = 4 (Ga40Zn4Zr4N48)", "r²SCAN+rVV10": 3.59, "r²SCAN": 3.4, "PBEsol": 3.77, "LDA": 3.76, "HSE06": 3.57}, {"member": "n = 6 (Ga36Zn6Zr6N48)", "r²SCAN+rVV10": 5.96, "r²SCAN": 5.51, "PBEsol": 6.4, "LDA": 6.74, "HSE06": 5.61}, {"member": "n = 8 (Ga32Zn8Zr8N48)", "r²SCAN+rVV10": 6.62, "r²SCAN": 6.23, "PBEsol": 7.24, "LDA": 7.26, "HSE06": 6.38}, {"member": "n = 12 (Ga24Zn12Zr12N48)", "r²SCAN+rVV10": 13.51, "r²SCAN": 12.88, "PBEsol": 15.53, "LDA": 15.46, "HSE06": 12.98}], "agreement": {"margin": 0.05, "all methods": {"on_each_member's_sign": {"agree": 6, "disagree": 0}, "on_each_pair's_order": {"agree": 15, "disagree": 0}}, "r²SCAN against r²SCAN+rVV10": {"on_each_member's_sign": {"agree": 6, "disagree": 0}, "on_each_pair's_order": {"agree": 15, "disagree": 0}, "mean_difference": -0.327, "mean_absolute_difference_as_percent_of_the_mean_size": 5.7, "mean_absolute_difference_in_changes_between_members_as_percent_of_their_mean_size": 4.9}, "PBEsol against r²SCAN+rVV10": {"on_each_member's_sign": {"agree": 6, "disagree": 0}, "on_each_pair's_order": {"agree": 15, "disagree": 0}, "mean_difference": 0.547, "mean_absolute_difference_as_percent_of_the_mean_size": 9.6, "mean_absolute_difference_in_changes_between_members_as_percent_of_their_mean_size": 16.8}, "LDA against r²SCAN+rVV10": {"on_each_member's_sign": {"agree": 6, "disagree": 0}, "on_each_pair's_order": {"agree": 15, "disagree": 0}, "mean_difference": 0.602, "mean_absolute_difference_as_percent_of_the_mean_size": 10.6, "mean_absolute_difference_in_changes_between_members_as_percent_of_their_mean_size": 17.0}, "HSE06 against r²SCAN+rVV10": {"on_each_member's_sign": {"agree": 6, "disagree": 0}, "on_each_pair's_order": {"agree": 15, "disagree": 0}, "mean_difference": -0.203, "mean_absolute_difference_as_percent_of_the_mean_size": 3.6, "mean_absolute_difference_in_changes_between_members_as_percent_of_their_mean_size": 5.1}}}, {"quantity": "the wurtzite phase's thickness coupling kt², in %", "methods_and_checks": ["DFT, for one domain at 0 K, from structures that the learned potential PET-MAD proposed. Each functional has its own relaxations. This quantity wasn't checked against measurements in GaN."], "members": [{"member": "n = 0 (Ga48N48)", "r²SCAN+rVV10": 1.6, "r²SCAN": 1.4, "PBEsol": 1.5, "LDA": 1.7, "HSE06": 1.6}, {"member": "n = 2 (Ga44Zn2Zr2N48)", "r²SCAN+rVV10": 2.2, "r²SCAN": 1.9, "PBEsol": 2.0, "LDA": 2.3, "HSE06": 2.2}, {"member": "n = 4 (Ga40Zn4Zr4N48)", "r²SCAN+rVV10": 3.6, "r²SCAN": 3.2, "PBEsol": 3.5, "LDA": 3.9, "HSE06": 3.6}, {"member": "n = 6 (Ga36Zn6Zr6N48)", "r²SCAN+rVV10": 7.3, "r²SCAN": 6.3, "PBEsol": 7.3, "LDA": 8.6, "HSE06": 6.5}, {"member": "n = 8 (Ga32Zn8Zr8N48)", "r²SCAN+rVV10": 8.2, "r²SCAN": 7.2, "PBEsol": 8.5, "LDA": 9.2, "HSE06": 7.7}, {"member": "n = 12 (Ga24Zn12Zr12N48)", "r²SCAN+rVV10": 17.3, "r²SCAN": 16.0, "PBEsol": 17.1, "LDA": 18.8, "HSE06": 15.7}], "agreement": {"margin": 0.15, "all methods": {"on_each_member's_sign": {"agree": 6, "disagree": 0}, "on_each_pair's_order": {"agree": 15, "disagree": 0}}, "r²SCAN against r²SCAN+rVV10": {"on_each_member's_sign": {"agree": 6, "disagree": 0}, "on_each_pair's_order": {"agree": 15, "disagree": 0}, "mean_difference": -0.7, "mean_absolute_difference_as_percent_of_the_mean_size": 10.4, "mean_absolute_difference_in_changes_between_members_as_percent_of_their_mean_size": 8.2}, "PBEsol against r²SCAN+rVV10": {"on_each_member's_sign": {"agree": 6, "disagree": 0}, "on_each_pair's_order": {"agree": 15, "disagree": 0}, "mean_difference": -0.05, "mean_absolute_difference_as_percent_of_the_mean_size": 2.2, "mean_absolute_difference_in_changes_between_members_as_percent_of_their_mean_size": 3.1}, "LDA against r²SCAN+rVV10": {"on_each_member's_sign": {"agree": 6, "disagree": 0}, "on_each_pair's_order": {"agree": 15, "disagree": 0}, "mean_difference": 0.717, "mean_absolute_difference_as_percent_of_the_mean_size": 10.7, "mean_absolute_difference_in_changes_between_members_as_percent_of_their_mean_size": 11.3}, "HSE06 against r²SCAN+rVV10": {"on_each_member's_sign": {"agree": 6, "disagree": 0}, "on_each_pair's_order": {"agree": 15, "disagree": 0}, "mean_difference": -0.483, "mean_absolute_difference_as_percent_of_the_mean_size": 7.2, "mean_absolute_difference_in_changes_between_members_as_percent_of_their_mean_size": 10.9}}}, {"quantity": "the wurtzite phase's C33, in GPa", "methods_and_checks": ["DFT, for one domain at 0 K, from structures that the learned potential PET-MAD proposed. Each functional has its own relaxations. Against measurements, the stiffness of stress-free cells in r²SCAN+rVV10 had errors of −2 to +5% (5 values) in GaN."], "members": [{"member": "n = 0 (Ga48N48)", "r²SCAN+rVV10": 404.0, "r²SCAN": 399.0, "PBEsol": 382.0, "LDA": 409.0, "HSE06": 401.0}, {"member": "n = 2 (Ga44Zn2Zr2N48)", "r²SCAN+rVV10": 370.0, "r²SCAN": 366.0, "PBEsol": 350.0, "LDA": 374.0, "HSE06": 368.0}, {"member": "n = 4 (Ga40Zn4Zr4N48)", "r²SCAN+rVV10": 335.0, "r²SCAN": 331.0, "PBEsol": 316.0, "LDA": 338.0, "HSE06": 331.0}, {"member": "n = 6 (Ga36Zn6Zr6N48)", "r²SCAN+rVV10": 283.0, "r²SCAN": 282.0, "PBEsol": 266.0, "LDA": 280.0, "HSE06": 282.0}, {"member": "n = 8 (Ga32Zn8Zr8N48)", "r²SCAN+rVV10": 269.0, "r²SCAN": 267.0, "PBEsol": 251.0, "LDA": 269.0, "HSE06": 264.0}, {"member": "n = 12 (Ga24Zn12Zr12N48)", "r²SCAN+rVV10": 203.0, "r²SCAN": 204.0, "PBEsol": 186.0, "LDA": 197.0, "HSE06": 203.0}], "agreement": {"margin": 1.5, "all methods": {"on_each_member's_sign": {"agree": 6, "disagree": 0}, "on_each_pair's_order": {"agree": 15, "disagree": 0}}, "r²SCAN against r²SCAN+rVV10": {"on_each_member's_sign": {"agree": 6, "disagree": 0}, "on_each_pair's_order": {"agree": 15, "disagree": 0}, "mean_difference": -2.5, "mean_absolute_difference_as_percent_of_the_mean_size": 0.9, "mean_absolute_difference_in_changes_between_members_as_percent_of_their_mean_size": 3.0}, "PBEsol against r²SCAN+rVV10": {"on_each_member's_sign": {"agree": 6, "disagree": 0}, "on_each_pair's_order": {"agree": 15, "disagree": 0}, "mean_difference": -18.8, "mean_absolute_difference_as_percent_of_the_mean_size": 6.1, "mean_absolute_difference_in_changes_between_members_as_percent_of_their_mean_size": 2.6}, "LDA against r²SCAN+rVV10": {"on_each_member's_sign": {"agree": 6, "disagree": 0}, "on_each_pair's_order": {"agree": 15, "disagree": 0}, "mean_difference": 0.5, "mean_absolute_difference_as_percent_of_the_mean_size": 1.1, "mean_absolute_difference_in_changes_between_members_as_percent_of_their_mean_size": 5.8}, "HSE06 against r²SCAN+rVV10": {"on_each_member's_sign": {"agree": 6, "disagree": 0}, "on_each_pair's_order": {"agree": 15, "disagree": 0}, "mean_difference": -2.5, "mean_absolute_difference_as_percent_of_the_mean_size": 0.8, "mean_absolute_difference_in_changes_between_members_as_percent_of_their_mean_size": 2.6}}}]}